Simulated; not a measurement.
{"formula": "K3TcO3", "space_group": "Cmcm", "property": "relaxed structure and formation energy", "method": {"name": "r²SCAN", "program": "dft", "known_error": "On oxides and halides in our tests, it missed measured formation enthalpies by 0.07 eV per atom and volumes by 1% on average. Its competing phases and elements may have used any of our builds. Put on one zero, their energies agreed within 0.13 meV per atom in nine of ten, but about one magnetic run in fifty ended in another state."}, "notes": ["The hull is built from a list of measured and predicted phases of these elements, in the same method. Most of those were relaxed by a learned potential and then loosely by DFT, which in a few left the potential's cell as it was.", "In our tests the cohesive energies of 22 transition metals missed by 0.4 eV per atom on average, and a compound carries its elements' errors in proportion.", "The density takes Tc's mass number as 98.", "A label such as K1 counts that element's sites, in the structure's order.", "The formation energy is relative to bcc K, hcp Tc and O₂ molecules.", "Technetium has no stable isotope, so this crystal is radioactive.", "r²SCAN can choose the wrong magnetic order, or give one to a crystal that really has none."], "caution": "Some of these results are doubtful; see the notes after them.", "structure": {"cell": {"a": 9.07, "b": 11.252, "c": 5.582}, "sites": [["K", "4c", 0, 0.1062, 0.25], ["K", "8g", 0.2033, 0.3882, 0.25], ["Tc", "4c", 0, 0.7027, 0.25], ["O", "4c", 0, 0.8662, 0.25], ["O", "8g", 0.1784, 0.6263, 0.25]], "relaxed_in": "r²SCAN", "before_relaxation": {"source": "a calculated one from the Alexandria database", "space_group": "P2_1/m", "cell": {"a": 7.314, "b": 5.648, "c": 7.414, "beta": 101.55}, "sites": [["K", "2e", 0.0966, 0.25, 0.3059], ["K", "2e", 0.6214, 0.25, 0.407], ["K", "2e", 0.6767, 0.25, 0.9148], ["Tc", "2e", 0.1987, 0.25, 0.7919], ["O", "2e", 0.3034, 0.25, 0.0404], ["O", "2e", 0.3616, 0.25, 0.628], ["O", "2e", 0.9438, 0.25, 0.7007]]}}, "values": {"formation_energy_eV_per_atom": -1.547, "energy_above_hull_meV_per_atom": 0, "cohesive_energy_eV_per_atom": 4.02, "band_gap_eV": 1.81, "gap_is_direct": false, "least_direct_gap_eV": 1.89, "density_g_per_cm3": 3.07, "volume_Å3_per_atom": 20.35, "magnetic_order": "antiferromagnetic", "kind_of_order_is_decided_in_this_method": true, "net_moment_μB_per_formula_unit": 0.0, "dimensions_of_bonding": 3, "is_polar": false, "nearest_neighbours_Å": {"Tc–O": 1.83, "K–O": 2.69}, "neighbours": {"K1": "5 O (1 at 2.70, 2 at 2.81 and 2 at 2.93 Å) [KO₅ square pyramid]", "K2": "5 O at 2.69 to 3.14 Å", "Tc": "3 O (2 at 1.83 and 1 at 1.84 Å) [TcO₃ trigonal plane]", "O1": "1 Tc at 1.84 Å and 5 K (3 at 2.70 and 2 at 2.81 Å)", "O2": "1 Tc at 1.83 Å and 5 K at 2.69 to 3.14 Å"}, "shortest_distances_of_other_pairs_Å": {"K–Tc": 3.41, "K–K": 3.64}, "lowest_mixture_of_other_formulas": [{"formula": "K5Tc2O6", "space_group": "C2/c", "share_of_atoms": 0.929, "formation_energy_eV_per_atom": -1.645, "structure_is_by_analogy": true}, {"formula": "K", "share_of_atoms": 0.071}], "energy_above_that_mixture_meV_per_atom": -19}, "notes_on_the_results": {"notes": ["DFT reaches this structure both by itself and after a learned potential has taken the relaxation's first steps. No distortion of lower symmetry was looked for, except any that an order of spins or orbitals brings, so the crystal may be unstable against one.", "The crystal's relaxation began in space group P2_1/m with 14 atoms in the primitive cell, and ended within 0.03 Å of the higher symmetry of space group Cmcm.", "Learned potentials relaxed some other structures of this formula and put them higher, and DFT didn't calculate them, so one may still be lower.", "The band gap is indirect, from the zone-boundary point k = (0.5, 0.5, 0) to the zone-boundary point k = (0, 1, 0.5). The least direct gap lies at the zone-boundary point k = (0.5, 0.5, 0). Here k is in the reciprocal axes of the conventional cell.", "Without a U, the gap in r²SCAN of a compound with moments on an open d shell can be several times too narrow."]}, "run_times": {"relaxation_and_ground_state": ["The learned potential PET-MAD, first guess at the structure, which DFT may not use (14 atoms): 19 s on 4 vCPUs (Intel Xeon).", "r²SCAN single point, 8 runs (14 atoms, 36 k-points): from 10 s (light settings) to 26 s (spin-polarised) on 4 vCPUs (Intel Xeon), summing to 2.3 min.", "r²SCAN single point, 7 runs (28 atoms, 18 k-points, spin-polarised, light settings): 6 to 10 s each on 16 vCPUs (AMD EPYC), summing to 52 s.", "r²SCAN relaxation, 9 runs (14 atoms): from 7 s (24 k-points, spin-polarised, 6 steps) to 40 s (36 k-points, spin-polarised, 5 steps) on 16 vCPUs, summing to 2.3 min.", "r²SCAN single point with band energies, 2 runs (14 atoms, 128 k-points, spin-polarised): 26 s (bands at 52 k-points) and 78 s (bands at 97 k-points) on 16 vCPUs (Intel Xeon).", "Together these used 89 vCPU-minutes."]}}